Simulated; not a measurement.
{"series": "Interstitial H at the interface, for monoclinic HfO₂ between electrodes, by the electrode", "what_changes": "the electrode", "about": "These values are gathered from the members' own records, and the series may have further members that aren't given here. A pair of members is compared in the methods that have both. The methods disagree on it if two put it in opposite orders, each by more than any stated margin, and it's otherwise too close to tell if one is within that margin. Signs are counted likewise. A percentage is null where the mean size is within the margin. Agreement between methods doesn't show that they're right.", "quantities": [{"quantity": "the formation energy at the electrode's Fermi level, with atoms from their elements, in eV"}, {"quantity": "the shift of the electron barrier at the nearer interface, scaled in proportion to 10¹⁴ defects per cm², in eV", "methods_and_checks": ["Plane-wave PAW DFT, with waves that fade out about a cutoff of 510 eV and end at 561, a shifted 2×2×1 k-mesh and 0.2 eV of Gaussian smearing, extrapolated to none. The meta-GGA r²SCAN relaxed all the atoms, and so did the screened hybrid HSE06 for a defect that was put over 3.5 Å into the oxide. The other values, with the meta-GGA LAK's and the GGA PBEsol's, are single points on r²SCAN's structures. Each functional's last run had a search for lower electronic states, and a free spin unless a note says otherwise. A hybrid gives the oxide the widest gap of these, and is the least suited to the metal. Against 10 measured barriers for electrons, in stacks with stoichiometric interfaces, HSE06 was 1.34 eV off on average (42% of their size), mostly too low. That failed our check, as it did no better between like cases than predicting no change. Against 8 measured barriers for electrons, in stacks with oxidised interfaces, HSE06 was 0.80 eV off on average (25% of their size), mostly too low. That failed our check, as it did no better between like cases than predicting no change. A defect's shift of the barrier had the measured sign in 9 of 9 cases in HSE06, as a median over sites, though 7 of those medians were under 0.1 eV. No formation energy or size of a shift was checked. The members also differ in their sites' own bonding. Each stack has its own density, of 6 to 11 × 10¹³ defects per cm², and no energy is corrected to a lone defect."], "members": [{"member": "Mo(110) with 5.6 more O per nm², on the oxide's (010) face, 1.6 Å from the electrode's outer plane at interface 1", "r²SCAN": 0.15, "PBEsol": 0.13}, {"member": "Mo(110), on the oxide's (010) face, 1.2 Å from the electrode's outer plane at interface 1", "r²SCAN": 0.0, "PBEsol": 0.0}, {"member": "Pt(111), on the oxide's (010) face, 1.7 Å from the electrode's outer plane at interface 1", "note": "With a free spin HSE06 makes a false magnet of this electrode (0.34 μB on its average atom), so its values here have no spin. With a free spin LAK makes a false magnet of this electrode (0.29 μB on its average atom), so its values here have no spin.", "r²SCAN": -0.04, "PBEsol": -0.04}, {"member": "TaC(001), on the oxide's (001) face, 1.9 Å from the electrode's outer plane at interface 1", "note": "The electrode has drawn O outwards, so that the oxide's outer layers are rebuilt and have O vacancies of their own. ", "r²SCAN": 0.17, "PBEsol": 0.16}, {"member": "TaN(001), on the oxide's (001) face, 1.8 Å from the electrode's outer plane at interface 1", "note": "The clean oxide has filled states of its own in its gap, 0.5 eV under the Fermi level in r²SCAN. The electrode has drawn O outwards, so that the oxide's outer layers are rebuilt and have O vacancies of their own. ", "r²SCAN": 0.04, "PBEsol": 0.0}, {"member": "TiN(001) with 3.7 more O per nm², on the oxide's (010) face, 2.2 Å from the electrode's outer plane at interface 1", "note": "The defect's forces on r²SCAN's structure reach 0.7 eV/Å in PBEsol, so a relaxation of its own would lower that energy. ", "r²SCAN": 0.02, "PBEsol": 0.02}, {"member": "TiN(001) with 7.5 more O per nm², on the oxide's (010) face, 2.1 Å from the electrode's outer plane at interface 1", "note": "The defect's forces on r²SCAN's structure reach 0.7 eV/Å in PBEsol, so a relaxation of its own would lower that energy.", "r²SCAN": -0.01, "PBEsol": -0.01}, {"member": "TiN(001), on the oxide's (010) face, 1.7 Å from the electrode's outer plane at interface 1", "note": "In r²SCAN Hf131 has left its site, 2.3 Å from the electrode's outer plane at interface 1, for a place 2.6 Å away and 2.5 Å from the electrode's outer plane at interface 1. So the values are of the defect together with that rearrangement. The barrier's shift is this form's, and not the defect's in general. In r²SCAN another form, in which no atom has left its site, is 2.06 eV higher, and at this cell's density shifts it by −0.04 eV instead of +0.45. The clean oxide has filled states of its own in its gap, 0.6 eV under the Fermi level in r²SCAN. The electrode has drawn O outwards, so that the oxide's outer layers are rebuilt and have O vacancies of their own. "}, {"member": "TiN(111), on the oxide's (001) face, 0.9 Å from the electrode's outer plane at interface 1", "note": "In PBEsol the oxide's inner atoms hold a little charge at the Fermi level, in the tails of the electrode's states or in states of their own.", "r²SCAN": -0.02, "PBEsol": -0.02}, {"member": "Ti₃AlC(001), on the oxide's (001) face, 1.8 Å from the electrode's outer plane at interface 1", "note": "In PBEsol the oxide's inner atoms hold a little charge at the Fermi level, in the tails of the electrode's states or in states of their own. With a free spin HSE06 makes a false magnet of this electrode (0.12 μB on its average atom), so its values here have no spin.", "r²SCAN": 0.04, "PBEsol": 0.01}, {"member": "W(110) with 5.6 more O per nm², on the oxide's (010) face, 1.3 Å from the electrode's outer plane at interface 1", "r²SCAN": -0.02, "PBEsol": -0.03}, {"member": "W(110), on the oxide's (010) face, 2.0 Å from the electrode's outer plane at interface 1", "r²SCAN": 0.01, "PBEsol": 0.01}]}]}